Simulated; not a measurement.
{"formula": "BaO2", "space_group": "I4/mmm", "property": "surface energy and band edges", "of": {"face": "(1 1 0)", "termination": "BaO2, with BaO2 at 2.69 Å beneath it as cut"}, "method": {"name": "r²SCAN on a slab, with HSE06 for the band edges that are marked so", "program": "dft", "known_error": "In our tests on ten faces, ionisation energies were on average 0.4 eV off in HSE06 and 0.8 in r²SCAN, and up to 1.1 and 1.7 too low (MgO), and seven faces' affinities 0.3 and 0.4 eV off on average, and up to 0.9 and 1.2; the surface energy is untested."}, "notes": ["The band edges are the crystal's own, and leave out the face's states in the gap.", "The cut breaks 21.6 Ba–O (2.79 Å) bonds per nm², for the two new faces together.", "The slab is bare and stoichiometric. A learned potential (PET-OMat) chose its cut and starting positions, from which r²SCAN relaxed it, with its middle held. A reconstruction may have been missed.", "The remaining notes are on the crystal's structure and ground state.", "The gap in r²SCAN is typically 20 to 30% too narrow, by our tests."], "caution": "The crystal's structure or ground state is in some doubt; see the notes after the results.", "values": {"surface_energy_J_per_m2": 0.49, "ionisation_energy_eV": 3.54, "electron_affinity_eV": 0.85, "ionisation_energy_hse06_eV": 4.32, "electron_affinity_hse06_eV": 0.51, "gap_at_face_eV": 2.45, "filled_surface_states_above_valence_top_eV": 0.24, "tensile_surface_stress_averaged_over_directions_N_per_m": 1.3, "outer_atoms_move_out_from_slab_middle_A": {"O": -0.06, "Ba": -0.06}}, "structure": {"cell": {"a": 3.81, "c": 6.858}, "sites": [["Ba", "2a", 0, 0, 0], ["O", "4e", 0, 0, 0.3921]], "relaxed_in": "r²SCAN", "starting_structure": "a measured one from the Crystallography Open Database", "slab": {"atoms": 24, "thickness_A": 21.6, "surface_cell": {"a": 4.36, "b": 4.36, "gamma": 103.7}}}, "ground_state": {"method": "r²SCAN", "program": "dft", "energy_above_hull_meV_per_atom": 0, "magnetic_order": "none"}, "notes_on_the_results": {"notes": ["The remaining notes are on the crystal's structure and ground state.", "Learned potentials relaxed some other structures of this formula and put them higher, and DFT didn't calculate them, so one may still be lower."]}, "run_times": {"this_property": ["The learned potential PET-OMat, first guess at the structure, which DFT may not use (3 atoms): 10 s on 4 vCPUs (AMD EPYC).", "The learned potential PET-OMat, screening and relaxations of candidate slabs, 3 runs (at most 128 atoms): from 23 s (1 face) to 83 s (13 faces) on 16 vCPUs, summing to 2.6 min.", "r²SCAN relaxation in a fixed cell, 2 runs (cell with vacuum): 14 s (15 atoms, 25 k-points, 3 steps) and 24 s (18 atoms, 16 k-points, 4 steps) on 4 vCPUs (AMD EPYC).", "r²SCAN relaxation in a fixed cell, 4 runs (cell with vacuum): from 12 s (21 atoms, 25 k-points, 2 steps) to 7.3 min (84 atoms, 6 k-points, 5 steps) on 16 vCPUs (AMD EPYC), summing to 9.3 min.", "r²SCAN single point, 9 runs: from 2 s (3 atoms, 252 k-points) to 13 s (24 atoms, 25 k-points, cell with vacuum) on 4 vCPUs (AMD EPYC), summing to 55 s.", "r²SCAN single point, 3 runs (cell with vacuum): from 18 s (60 atoms, 4 k-points) to 52 s (60 atoms, 6 k-points) on 16 vCPUs (AMD EPYC), summing to 1.9 min.", "r²SCAN single point with band energies, 3 runs (cell with vacuum): from 8 s (24 atoms, 25 k-points, bands at 34 k-points) to 3.7 min (84 atoms, 6 k-points, bands at 17 k-points) on 16 vCPUs, summing to 4.1 min.", "r²SCAN single point with band energies, 2 runs (3 atoms, bands at 1 k-point): 1 s (6×6×6 k-mesh) and 1 s (128 k-points) on 4 vCPUs (AMD EPYC).", "HSE06 single point with band energies (3 atoms, 6×6×6 k-mesh, bands at 1 k-point): 10 s on 16 vCPUs (Intel Xeon).", "HSE06 single point, 3 runs (cell with vacuum): from 44 s (15 atoms, 16 k-points) to 60 min (60 atoms, 4 k-points) on 16 vCPUs (AMD EPYC), summing to 61 min.", "Together these used 21 vCPU-hours.", "These runs were for 3 cuts of its faces together."]}}